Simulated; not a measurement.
{"formula": "Al3BC3", "space_group": "P6_3cm", "property": "point defect", "of": {"defect": "B on Al's site", "site": ["Al", "4b", "1/3", "2/3", 0.0288]}, "method": {"name": "DD-RSH-CAM supercell at one k-point, with the atoms held where r²SCAN left them after a search in PBEsol, and corrected for its size", "program": "VASP 6.6.1, with our DFT code for the band gap and the permittivities, and pydefect 0.10.1 for the correction"}, "notes": ["An electron that might trap itself beside it wasn't sought.", "The remaining notes are on the crystal's structure and ground state.", "The gap in r²SCAN is typically 20 to 30% too narrow, by our tests."], "caution": "Some of these results are doubtful; see the notes after them.", "values": {"stable_charges": null, "transition_levels": null}, "structure": {"cell": {"a": 5.901, "c": 15.854}, "sites": [["Al", "2a", 0, 0, 0], ["Al", "4b", "1/3", "2/3", 0.0288], ["Al", "6c", 0.3201, 0, 0.1442], ["Al", "6c", 0.3474, 0, 0.8894], ["B", "2a", 0, 0, 0.2767], ["B", "4b", "1/3", "2/3", 0.2608], ["C", "2a", 0, 0, 0.186], ["C", "2a", 0, 0, 0.3665], ["C", "4b", "1/3", "2/3", 0.1702], ["C", "4b", "1/3", "2/3", 0.3512], ["C", "6c", 0.3331, 0, 0.0169]], "relaxed_in": "r²SCAN", "starting_structure": "a calculated one from the Alexandria database"}, "ground_state": {"method": "r²SCAN", "program": "our DFT code", "energy_above_hull_meV_per_atom": 0, "magnetic_order": "none"}, "notes_on_the_results": {"notes": ["Charges from +2 to −2 were calculated, in a supercell of 126 atoms whose images lie 10.2 Å apart. There, at one mean-value k-point, away from Γ, VASP relaxed 17 defect structures with PBEsol, and then, with r²SCAN, the best at each charge that the defect held. A relaxation stops, often at its first step in the second functional, once it is predicted to gain under 4 meV more in the first or 8 meV in the second, and that gain is counted. One that runs out of steps may have up to 50 meV left. The size correction (after Kumagai and Oba) uses a static permittivity of 8.8 to 16.7 by axis. Of three sites it is on the one that is lowest at a charge of 0, by 0.32 and 0.53 eV in PBEsol. Its other charges were started only there, and on another site its levels may differ. Of the four sites that Al has, only three were calculated.", "VASP then ran DD-RSH-CAM on three of the defect's structures and on the perfect cell, with the atoms held. Those are the states that were stable in r²SCAN or might become so, and the hybrid hasn't tested any other charge. The valence-band top is the perfect cell's highest level, moved by r²SCAN's step from its k-point to the true top, and the gap of 2.9 eV is DD-RSH-CAM's by our DFT code. DD-RSH-CAM's share of exact exchange falls from 100% at short range to 16% at long range, which is the inverse of the crystal's electronic permittivity, and is half way between at 0.4 Å.", "Its levels in DD-RSH-CAM aren't settled, since not every run finished soundly.", "Counting from the valence-band top, the study from r²SCAN's energies, in HSE06's gap of 2.6 eV, has no level in the gap.", "These further numbers aren't settled. By DD-RSH-CAM's own states, at +1 and 0, (+1/0) lies 0.00 eV above the valence-band top. The energy of so spread a hole depends on the cell. At its one k-point, the perfect crystal's highest filled level lies 0.22 eV below the valence-band top, and the hole gains up to 0.26 eV by exchange with itself."], "on_the_method": {"known_error": "This sort of defect wasn't checked systematically, but donors' levels deeper than 0.1 eV were 0.4 eV from measured ones on average, and anion vacancies' 0.2 eV."}}, "run_times": {"this_property": ["Our DFT code, r²SCAN DFPT permittivity and Born charges with their ground state (42 atoms, 50 k-points, further k-points of its own for the field's response): 35 s on 16 vCPUs (AMD EPYC).", "Our DFT code, RPA@r²SCAN dielectric matrix at one q-point with its ground state (42 atoms, 4 k-points, 1,994 empty bands, 150 eV screening cutoff): 96 s on 16 vCPUs (Intel Xeon).", "Our DFT code, DD-RSH-CAM single point (42 atoms, 32 k-points): 88 s on 16 vCPUs (Intel Xeon).", "Our DFT code, DD-RSH-CAM's screened stand-in single point with band energies (42 atoms, 32 k-points, bands at 1 k-point): 2.9 min on 16 vCPUs (Intel Xeon).", "Our DFT code, r²SCAN single point (42 atoms, 32 k-points): 20 s on 4 vCPUs (Intel Xeon).", "Our DFT code, HSE06 single point with band energies (42 atoms, 32 k-points, bands at 1 k-point): 2.8 min on 16 vCPUs (Intel Xeon).", "Our DFT code, r²SCAN single point with band energies (42 atoms, 50 k-points, bands at 4 k-points): 18 s on 16 vCPUs (Intel Xeon).", "Our DFT code, r²SCAN DFPT Γ-point phonons, permittivity and Born charges with their ground state (42 atoms, 50 k-points, further k-points of its own for the field's response): 4.0 min on 16 vCPUs (Intel Xeon).", "pydefect, finite-size charge corrections, 18 runs: 2 to 6 s each on 4 vCPUs (AMD EPYC), summing to 69 s.", "Its runs, timed or not, include those on the perfect crystal, and the semilocal search for the defect's structures."]}}